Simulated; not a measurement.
{"formula": "Cs2Cd3Te4", "space_group": "Ibam", "property": "refractive index and optical absorption", "method": {"name": "r²SCAN+rVV10 by independent particles, moved to HSE06's gap, without excitons, local fields, phonons or spin–orbit coupling", "program": "dft", "known_error": "In our tests on 54 crystals with direct gaps over 1.2 eV, it missed the refractive index measured below the gap by 3% on average, while Abbe numbers were about a quarter too high, and absorption near the edge was often only half the measured."}, "notes": ["If p, d or f levels of Te form a band edge, spin–orbit coupling mixes them, which can shrink the spread between polarisations.", "The onsets share the error of HSE06's gap. In our tests on 150 semiconductors to which it gave 1 to 4 eV, HSE06 missed the measured gap by 0.3 eV on average, and was up to about 1 eV too narrow in ionic ones.", "The remaining notes are on the crystal's structure and ground state.", "The gap in r²SCAN+rVV10 is typically 20 to 30% too narrow, by our tests.", "With spin–orbit coupling a gap in r²SCAN+rVV10 is usually too narrow, so it needn't be nearer the real one than the gap without."], "caution": "Some of these results are doubtful; see the notes after them.", "structure": {"cell": {"a": 6.716, "b": 13.124, "c": 15.493}, "sites": [["Cs", "8j", 0.2309, 0.3779, 0], ["Cd", "4a", 0, 0, 0.25], ["Cd", "8g", 0, 0.2719, 0.25], ["Te", "16k", 0.2267, 0.8699, 0.3595]], "relaxed_in": "r²SCAN+rVV10", "starting_structure": "a measured one from the Crystallography Open Database"}, "values": {"refractive_index_at_long_wavelengths": 2.44, "electronic_permittivity": 5.97, "refractive_index_at_589_nm": 2.68, "birefringence_at_long_wavelengths": 0.013, "birefringence_at_589_nm": 0.006, "abbe_number": null, "onset_of_direct_absorption_at_1_per_μm_eV": 2.61, "onset_above_band_gap_eV": 0.11, "onset_of_direct_absorption_at_10_per_μm_eV": 3.31, "direct_absorption_at_589_nm_per_μm": 0, "efficiency_of_an_ideal_solar_cell_0.5_μm_thick_by_direct_absorption_percent": 10.6}, "ground_state": {"method": "r²SCAN+rVV10", "program": "dft", "energy_above_hull_meV_per_atom": 0, "magnetic_order": "none"}, "notes_on_the_results": {"notes": ["Every transition is moved up by 0.32 eV, which makes the least direct gap 2.49 eV, as in HSE06. That is also its band gap.", "The transition across r²SCAN+rVV10's least direct gap, at Γ, is allowed: its Kane energy 2|p|²/m is 3.41 eV, as a mean over polarisations (0.00 along a, 0.00 along b and 10 along c). Another strong transition lies only 0.14 eV higher, and isn't counted.", "Some polarisation reaches 1 per μm at 2.51 eV, and at 2.68 eV all of them do, a spread of 0.17 eV. By axis, it is first reached at 2.68 eV along a, 2.64 eV along b and 2.51 eV along c.", "Up to 9 eV, the mean ε₂, smoothed by 0.1 eV, has peaks of 10 at 4.0 eV, 9.6 at 4.7 eV and 8.5 at 5.8 eV.", "The mean index rises by 0.2665 from 656 to 486 nm, for an Abbe number of 6.3, which doesn't count, since the crystal absorbs at or near those wavelengths.", "Sunlight (AM1.5G) offers 6.3 mA/cm² above the band gap of 2.49 eV, of which a film 500 nm thick on a mirror, with no reflection at its front, absorbs 5.3. With only the radiative loss of a perfect absorber with that gap, a film's efficiency would be 10.6%.", "Spin–orbit coupling, which is left out, narrows the least direct gap by 0.25 eV, and may move the onsets by as much.", "The remaining notes are on the crystal's structure and ground state.", "The ground state's band edges weren't searched for again with spin–orbit coupling, so its gap with that may be too wide."]}, "run_times": {"this_property": ["HSE06 single point with band energies (18 atoms, 24 k-points, bands at 2 k-points): 2.5 min on 32 vCPUs (Intel Xeon).", "r²SCAN+rVV10 single point with independent-particle optics, 2 runs (18 atoms, 45 k-points): 25 s (1 k-point for the optics, 38 empty bands) and 8.7 min (115 empty bands, k·p interpolation between the k-points) on 16 vCPUs (Intel Xeon).", "Together these used 3.8 vCPU-hours."]}}